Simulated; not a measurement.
{"formula": "EuYCuSeS2", "space_group": "Cmcm", "property": "Mössbauer parameters", "of": {"nucleus": "151Eu"}, "method": {"name": "r²SCAN", "program": "dft", "known_error": "In our tests its isomer shifts missed 26 measured ones by 1.3 mm/s on average, of a range of 14."}, "notes": ["The parameters are for atoms at rest. Velocities are for the γ ray of 21.54 keV. The coupling is eQVzz, for the ground level's tabulated quadrupole moment Q of +903 mb (Stone, IAEA, INDC(NDS)-0833, 2021).", "The isomer shift is against EuF₃, from the density at the nucleus by a straight line that is fitted to the measured shifts of 26 sites. It spreads the shifts of Eu(II) about half as widely again as they are measured. For Eu(III) it has held only in oxides and a fluoride. Beside Cl and Br, r²SCAN left that ion partly divalent, and its shift 4 mm/s too low. We haven't compared this nucleus's calculated couplings with measured ones.", "Spin–orbit coupling is left out, which can move the gradients at and beside Eu. In our tests it moved some heavy elements' by next to nothing, and Bi's in Bi₂Se₃ by over half.", "The gradients are those of the magnetic state, whose order, uneven filling of the orbitals or slight distortion can give a site a gradient or an asymmetry that the structure's symmetry forbids.", "The remaining notes are on the crystal's structure and ground state.", "r²SCAN can make the volume of a compound of divalent Eu 5% too small.", "r²SCAN puts europium's filled 4f states too high, so the real gap may be much wider than r²SCAN's.", "r²SCAN can choose the wrong magnetic order, or give one to a crystal that really has none."], "caution": "The crystal's structure or ground state is in some doubt; see the notes after the results.", "structure": {"cell": {"a": 3.943, "b": 13.091, "c": 10.51}, "sites": [["Eu", "4c", 0, 0.2352, 0.25], ["Y", "4a", 0, 0, 0], ["Cu", "4c", 0, 0.5262, 0.25], ["Se", "4c", 0, 0.9124, 0.25], ["S", "8f", 0, 0.3669, 0.5752]], "relaxed_in": "r²SCAN", "starting_structure": "a calculated one from the Open Quantum Materials Database"}, "values": {"sites": {"Eu": {"isomer_shift_mm_per_s": -12.7, "quadrupole_coupling_mm_per_s": -8.55, "Vzz_1e21_V_per_m2": -6.8, "asymmetry": 0.69, "Vzz_axis": "along a"}}}, "ground_state": {"method": "r²SCAN", "program": "dft", "energy_above_hull_meV_per_atom": 18, "magnetic_order": "ferromagnetic", "kind_of_order_is_decided_in_this_method": false}, "notes_on_the_results": {"notes": ["No hyperfine field is given, since in our tests at Eu and Gd its contact part was 3 to 8 times the whole measured field.", "The remaining notes are on the crystal's structure and ground state.", "The magnetic order is undecided, since the lowest states are too close to rank with confidence."]}, "run_times": {"this_property": ["r²SCAN single point with electric field gradients (12 atoms, 180 k-points, spin-polarised): 45 s on 16 vCPUs (Intel Xeon)."]}}